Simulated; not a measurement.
{"reaction": "[Fe(C₂H₇NO)(H₂O)₄]²⁺ ⇌ [Fe(C₂H₇NO)(OH)(H₂O)₂]⁺ + H₂O + H⁺", "what": "Loss of a proton from Fe(II) with 1 × ethanolamine, at a net charge of +2", "ligand": {"name": "ethanolamine", "as_a_neutral_molecule": "C₂H₇NO", "SMILES_without_its_movable_protons,_and_with_its_donors_numbered": "[NH2:1]CC[O-:2]"}, "about": "An equilibrium in water at 25 °C and infinite dilution, of the sort that decides what wet etches, cleans and polishes dissolve and keep in solution. A complex here has one central atom, and is given in its lowest form found, with whatever number of bound waters that has. Ions and ligands are crossed to fill series, so many of these species would really precipitate, polymerise or react further, or form too slowly to be seen, and none of that is considered.", "series": ["Loss of a proton from M(II) with 1 × ethanolamine, at a net charge of +2", "Loss of a proton from Fe(II) with 1 × L, at a net charge of +2", "Loss of a proton from Fe(II) with n × ethanolamine, at a net charge of +2", "Loss of a proton from Fe(II) with 1 × ethanolamine, at a net charge of q"], "method": {"solvent": "There are two models of the water, both inside a continuum. The fuller one gives each solute 12 explicit outer waters, beyond any that are bound to its centre. The other has no outer waters. The continuum has no hydrogen bonds, and hydrates small or highly charged ions too weakly, so without outer waters a reaction that neutralises charge is often too favourable by many powers of ten.", "structures": "The learned potential OrbMol-v2, with a cheap continuum and corrections from DFT, searched the number of bound waters, the donors, the protons' places, the shape and the conformation. The lowest forms were then relaxed in B3LYP-D4 by PySCF, in C-PCM water with SMD's radii, with def2-SVP on H to F, def2-TZVP on heavier atoms (less the main groups' f functions), and diffuse functions on N, chalcogens and halogens. They were ranked by their free energy in ωB97M-V, the main method, less 8 kJ/mol for each bound water, which is our estimate of its gain from outer waters. The lowest was given outer waters, as were any close second and any likely form with one or two more bound waters, which may last only among outer ones. The lowest of those was then taken, by that method and the potential's vibrations, or by DFT's own where those were in doubt. It's used in every method. The model with no outer waters uses the form from which that cluster was begun, which needn't be its own lowest. Except under its clusters, a species is described below as it is with no outer waters.", "outer_waters": "The learned potential searched about 250 arrangements of the outer waters on that form, and B3LYP-D4 relaxed the whole of the likeliest cluster in which the solute keeps its protons and ligands. Its vibrations are from one-sided differences of DFT's forces, less the potential's estimate of their anharmonic error. A solute X has the chemical potential of X(H₂O)₁₂, less that of (H₂O)₁₂ at a twelfth of the liquid's concentration. One minimum so stands for the liquid's many arrangements. Bound waters may come off as it relaxes, which leaves more than 12 outer ones, and those further ones are subtracted at water's own chemical potential. The solute's conformation isn't searched again among the waters, so it may keep an inner hydrogen bond that they would really open. A free ligand, or an ion with only water's ligands, usually has the mean of two or three independent searches. Any CCSD(T) value with outer waters is ωB97M-V's, plus what CCSD(T) changes in the reaction without them, in which each proton is for this counted as H₃O⁺ less H₂O. There is none if a species has another form among the waters.", "free_energies": "All methods share the terms for nuclear motion: a rigid rotor with B3LYP-D4's unscaled harmonic vibrations, from differences of its forces, with Grimme's free-rotor entropy for modes under about 100 cm⁻¹. Small imaginary wavenumbers, which waters' nearly free turns often give, count as real. The terms include the spin's multiplicity and the symmetry number, which for a complex and its clusters is that of its donors on the nearest ideal polyhedron, halved if it's chiral and its ligand isn't. A linear complex has the whole molecule's, if that is larger. Other forms, conformers and orbital degeneracy aren't counted. Solutes are at 1 mol/L, and water is the pure liquid.", "energies": "Final energies are single points by PySCF, in the def2-TZVPD basis with density fitting, in SMD's continuum of water at 25 °C, with SMD18's radii for Br and I and at least 2 Å for each metal. Elements past Kr have def2's scalar-relativistic core potentials, and there is no other relativity, no spin–orbit coupling and no counterpoise correction. The second continuum is C-PCM, with 1.2 times the van der Waals radii (1.32 Å for H, and at least 2.4 Å for metals) and no surface tensions. The values in a vacuum are on the same structures. There most ions with two or more negative charges don't bind their last electrons, which only the basis holds in. Open shells are unrestricted. Several fillings of the centre's open shell were tried where its levels lie close.", "water": "With outer waters, a water molecule's chemical potential is the step from (H₂O)₁₂ to (H₂O)₁₃, by the means of about 16 searches of each. Without them, it's that of one molecule in the continuum, at 55.34 mol/L.", "protons": "With outer waters, the proton's chemical potential is calculated, as the step from (H₂O)₁₂ to H⁺(H₂O)₁₂. Without them it isn't calculated: its hydration free energy is −1112.5 kJ/mol, which Tissandier and colleagues derived from measurements (as given by Kelly, Cramer and Truhlar, J. Phys. Chem. B 111, 408).", "properties": "Charges, spins and Wiberg's bond orders are of ωB97M-V's orbitals in SMD, in intrinsic atomic orbitals that are built on the free atoms' Hartree–Fock orbitals. The frontier levels are that calculation's too, where the lowest empty one is often a diffuse state, and the dipole is about the centre of mass.", "tests": "Of 464 species that were searched again with twice the starts, 13 came out over 14 kJ/mol lower with outer waters, which is 2.5 powers of ten in a constant, and 13 as much higher. The largest fall was 25 kJ/mol. Of 925 searches of outer waters on ions that had several, 1 ended over 25 kJ/mol above their middle one, or the lower of two. Such a stray is left out, but wouldn't be noticed in a complex with a ligand, which nearly always has only one. In 189 reactions with no outer waters, ωB97M-V/def2-QZVPPD was 2.9 kJ/mol from the main method on average (4.2% of their free energies' mean size). In 189 reactions with no outer waters, ωB97M-V by Psi4 was 0.9 kJ/mol from the main method on average (1.3% of their free energies' mean size).", "runs": "The runs below include those on rival forms, whose warnings needn't apply to the forms that are used."}, "results": [{"model": "with 12 outer waters", "equation": "[Fe(C₂H₇NO)(H₂O)₄]²⁺ ⇌ [Fe(C₂H₇NO)(OH)(H₂O)₂]⁺ + H₂O + H⁺", "known_error": "Against 183 pKa values of complexes and oxoacids that were measured, or follow from measured constants, ωB97M-V's values with 12 outer waters were 1.6 powers of ten off on average (26% of their mean size), with a mean error of −0.3. The other methods' average misses were: PBE0-D3(BJ) 2.2, r²SCAN-D4 2.6, CCSD(T) 2.1 (on 81). Between like-charged cases that differ only in the ion or the ligand, the 1548 changes were off by 55% of their measured mean size, and 90% of the 1221 of a power of ten or more had the right sign. Within one oxidation state, the 563 changes were off by 80% of their measured mean size, and 85% of the 362 of a power of ten or more had the right sign. The check of ωB97M-V, whose marks were 2 powers of ten, 50% and 85%, was missed. For the 27 with this case's charges, the mean error was −0.4, with a standard deviation of 1.6. Too few have this ion or this ligand to give an error for those.", "scatter": "Independent searches of one solute's outer waters scatter by about 6 kJ/mol, which here is a standard deviation of about 1.4 in the value.", "pKa": {"ωB97M-V": 11.5, "PBE0-D3(BJ)": 7.8, "r²SCAN-D4": 7.8}, "agreement": "The 3 methods agree in sign, and span 3.7, or 32% of ωB97M-V's value. They share the structures and the model of the water, whose errors aren't in that spread."}, {"model": "with no outer waters", "equation": "[Fe(C₂H₇NO)(H₂O)₄]²⁺ ⇌ [Fe(C₂H₇NO)(OH)(H₂O)₂]⁺ + H₂O + H⁺", "known_error": "Against 184 pKa values of complexes and oxoacids that were measured, or follow from measured constants, ωB97M-V's values with no outer waters were 3.7 powers of ten off on average (61% of their mean size), with a mean error of −1.6. The other methods' average misses were: PBE0-D3(BJ) 3.7, r²SCAN-D4 3.6, LC-ωPBE-D3(BJ) 3.8, CCSD(T) 4.3 (on 98). Between like-charged cases that differ only in the ion or the ligand, the 1583 changes were off by 91% of their measured mean size, and 87% of the 1256 of a power of ten or more had the right sign. Within one oxidation state, the 564 changes were off by 118% of their measured mean size, and 85% of the 363 of a power of ten or more had the right sign. The check of ωB97M-V, whose marks were 2 powers of ten, 50% and 85%, was missed. For the 27 with this case's charges, the mean error was −3.1, with a standard deviation of 2.6. Too few have this ion or this ligand to give an error for those.", "pKa": {"ωB97M-V": 7.5, "PBE0-D3(BJ)": 9.4, "r²SCAN-D4": 8.0, "LC-ωPBE-D3(BJ)": 9.3}, "agreement": "The 4 methods agree in sign, and span 1.9, or 25% of ωB97M-V's value. They share the structures and the model of the water, whose errors aren't in that spread.", "in_another_continuum": {"ωB97M-V in C-PCM": 6.6}}], "free_energy's_parts_kJ_per_mol": {"ωB97M-V energy in a vacuum": 732.8, "ωB97M-V SMD solvation": 502.6, "the protons' cited hydration": -1112.5, "B3LYP-D4 nuclear motion, with spin and symmetry": -80.1, "total with no outer waters": 42.8, "ωB97M-V change to the model with outer waters": 23.0, "total with 12 outer waters": 65.7}, "species": [{"species": "[Fe(C₂H₇NO)(H₂O)₄]²⁺", "spin": "quintet", "spins_tried": ["quintet"], "ωB97M-V_⟨S²⟩": 6.006, "coordination_number": 6, "shape": "octahedral", "opposite_each_other": ["H₂O and H₂O", "H₂O and alcohol OH of C₂H₇NO", "H₂O and amine N of C₂H₇NO"], "bonds_to_the_centre": [{"donor": "amine N of C₂H₇NO", "B3LYP-D4_lengths_Å": [2.161], "ωB97M-V_bond_orders": [0.22]}, {"donor": "alcohol OH of C₂H₇NO", "B3LYP-D4_lengths_Å": [2.237], "ωB97M-V_bond_orders": [0.13]}, {"donor": "H₂O", "B3LYP-D4_lengths_Å": [2.141, 2.141, 2.169, 2.17], "ωB97M-V_bond_orders": [0.17, 0.17, 0.15, 0.15]}], "ωB97M-V_charges_e": {"Fe": 1.42, "C₂H₇NO": 0.21, "H₂O, on average": 0.09}, "ωB97M-V_spin_on_the_centre": 3.79, "the_ligands'_movable_protons_are_on": {"alcohol O, bound to the centre": 1}, "most_positive_proton": {"on": "O", "ωB97M-V_charge_e": 0.437, "B3LYP-D4_bond_length_Å": 0.971}, "ωB97M-V_levels_eV": {"highest filled": -8.815, "lowest empty": 0.426}, "ωB97M-V_dipole_D": 2.1, "ωB97M-V_SMD_solvation_energy_kJ_per_mol": -852.5, "B3LYP-D4_zero_point_energy_kJ_per_mol": 519.1, "symmetry_number": 1, "searched": {"relaxations by the learned potential": 528, "constitutions ranked by DFT": 56, "forms that DFT began to relax": 11}, "other_forms": [{"form": "[Fe(C₂H₇NO)(H₂O)₅]²⁺", "spin": "quintet", "shape": "octahedral", "donors": {"amine N of C₂H₇NO": 1, "H₂O": 5}, "the_ligands'_movable_protons_are_on": {"alcohol O": 1}, "free_energy_above_it_with_no_outer_waters_kJ_per_mol": {"ωB97M-V": 14.6, "PBE0-D3(BJ)": 13.0, "r²SCAN-D4": 11.5, "LC-ωPBE-D3(BJ)": 19.0}}, {"form": "[Fe(C₂H₇NO)(H₂O)₅]²⁺", "spin": "quintet", "shape": "octahedral", "donors": {"alcohol OH of C₂H₇NO": 1, "H₂O": 5}, "the_ligands'_movable_protons_are_on": {"alcohol O, bound to the centre": 1}, "free_energy_above_it_with_no_outer_waters_kJ_per_mol": {"ωB97M-V": 24.9, "PBE0-D3(BJ)": 20.6, "r²SCAN-D4": 17.2, "LC-ωPBE-D3(BJ)": 28.4}}], "B3LYP-D4_harmonic_wavenumbers_cm⁻¹": "62 68 72 80 96 98 113 127 129 138 148 156 161 206 234 246 280 290 304 312 331 339 345 373 387 423 500 507 530 540 554 602 870 889 996 1017 1067 1089 1167 1226 1286 1321 1390 1440 1457 1472 1577 1579 1579 1580 1581 3046 3059 3109 3120 3473 3543 3750 3753 3755 3756 3776 3825 3828 3832 3833", "B3LYP-D4_atoms_Å": "Fe 0.000 0.000 0.000; N 0.856 -1.653 1.098; C 2.217 -1.921 0.581; C 2.205 -1.898 -0.935; O 1.681 -0.618 -1.341; H 0.895 -1.466 2.102; H 0.269 -2.485 0.989; H 2.605 -2.892 0.927; H 2.885 -1.133 0.959; H 1.561 -2.700 -1.332; H 3.224 -2.030 -1.329; O 1.317 1.452 0.931; O -1.386 -1.288 -1.060; O -0.489 1.544 -1.400; O -1.550 0.475 1.399; H -2.258 -0.174 1.545; H -0.776 1.265 -2.285; H 0.985 1.951 1.694; H -1.047 -1.778 -1.826; H -1.299 0.795 2.280; H -2.240 -0.921 -1.340; H 1.476 -0.631 -2.289; H 0.176 2.238 -1.544; H 2.205 1.148 1.180", "forms_compared_with_outer_waters": {"about": "Each is from its own search, and as DFT left it. Their free energies are by ωB97M-V and the learned potential's vibrations, and are unsure by about 10 kJ/mol. ", "forms": [{"form": "[Fe(C₂H₇NO)(H₂O)₄]²⁺", "spin": "quintet", "shape": "octahedral", "donors": {"amine N of C₂H₇NO": 1, "alcohol OH of C₂H₇NO": 1, "H₂O": 4}, "the_ligands'_movable_protons_are_on": {"alcohol O, bound to the centre": 1}, "free_energy_kJ_per_mol": 0}, {"form": "[Fe(C₂H₇NO)(H₂O)₅]²⁺", "spin": "quintet", "shape": "octahedral", "donors": {"amine N of C₂H₇NO": 1, "H₂O": 5}, "the_ligands'_movable_protons_are_on": {"alcohol O": 1}, "free_energy_kJ_per_mol": 12}]}, "its_clusters_with_outer_waters": [{"hydrogen_bonds_given_to_the_outer_waters": 9, "hydrogen_bonds_taken_from_them": 2, "ωB97M-V_charge_on_them_e": 0.52, "B3LYP-D4_bonds_to_the_centre_Å": {"amine N of C₂H₇NO": [2.176], "alcohol OH of C₂H₇NO": [2.309], "H₂O": [2.123, 2.155, 2.172, 2.178]}, "ωB97M-V_chemical_potential_less_that_with_no_outer_waters_kJ_per_mol": -28.0}], "the_first_cluster's_B3LYP-D4_atoms_Å": "Fe 0.000 0.000 0.000; N 1.104 -1.557 1.045; C 2.472 -1.681 0.500; C 2.429 -1.637 -1.015; O 1.786 -0.414 -1.403; H 1.142 -1.369 2.049; H 0.604 -2.444 0.942; H 2.964 -2.612 0.825; H 3.066 -0.834 0.876; H 1.857 -2.492 -1.413; H 3.450 -1.676 -1.425; O 1.219 1.492 1.016; O -1.225 -1.531 -0.934; O -0.729 1.444 -1.374; O -1.441 0.338 1.566; H -2.406 0.354 1.330; H -1.278 1.102 -2.127; H 0.702 2.204 1.451; H -0.970 -1.718 -1.871; H -1.272 1.206 1.993; H -2.186 -1.334 -0.988; H 1.672 -0.402 -2.391; H -0.042 2.048 -1.778; H 1.929 1.897 0.476; O -0.745 2.961 2.215; H -1.261 3.349 1.467; H -0.811 3.579 2.957; O 1.561 -0.407 -4.070; H 1.318 0.493 -4.424; H 2.355 -0.688 -4.549; O 3.065 1.959 -0.965; H 4.034 1.963 -0.991; H 2.777 1.036 -1.168; O 1.059 3.148 -2.385; H 0.744 4.005 -2.005; H 1.886 2.897 -1.914; O 0.852 2.062 -4.871; H 0.895 2.549 -4.011; H -0.081 2.087 -5.130; O -1.348 -4.037 -5.065; H -0.800 -4.806 -4.841; H -1.241 -3.934 -6.024; O -0.730 -1.786 -3.602; H -0.910 -2.587 -4.148; H 0.144 -1.426 -3.878; O -1.947 3.603 -0.138; H -2.909 3.648 -0.242; H -1.659 2.772 -0.587; O -0.077 5.341 -1.206; H -0.468 5.978 -1.823; H -0.840 4.836 -0.837; O -4.046 0.528 0.891; H -4.649 0.027 1.462; H -4.083 0.075 0.014; O -2.251 0.418 -3.370; H -2.435 0.904 -4.187; H -1.740 -0.395 -3.625; O -3.847 -0.735 -1.503; H -4.503 -1.349 -1.863; H -3.455 -0.260 -2.276"}, {"species": "[Fe(C₂H₇NO)(OH)(H₂O)₂]⁺", "spin": "quintet", "spins_tried": ["quintet"], "ωB97M-V_⟨S²⟩": 6.007, "coordination_number": 5, "shape": "distorted trigonal bipyramidal", "opposite_each_other": ["H₂O and alcohol OH of C₂H₇NO"], "bonds_to_the_centre": [{"donor": "amine N of C₂H₇NO", "B3LYP-D4_lengths_Å": [2.153], "ωB97M-V_bond_orders": [0.22]}, {"donor": "alcohol OH of C₂H₇NO", "B3LYP-D4_lengths_Å": [2.254], "ωB97M-V_bond_orders": [0.12]}, {"donor": "OH", "B3LYP-D4_lengths_Å": [1.909], "ωB97M-V_bond_orders": [0.42]}, {"donor": "H₂O", "B3LYP-D4_lengths_Å": [2.125, 2.205], "ωB97M-V_bond_orders": [0.17, 0.14]}], "ωB97M-V_charges_e": {"Fe": 1.38, "C₂H₇NO": 0.21, "H₂O, on average": 0.08, "OH": -0.75}, "ωB97M-V_spin_on_the_centre": 3.75, "the_ligands'_movable_protons_are_on": {"alcohol O, bound to the centre": 1}, "most_positive_proton": {"on": "O", "ωB97M-V_charge_e": 0.436, "B3LYP-D4_bond_length_Å": 0.971}, "ωB97M-V_levels_eV": {"highest filled": -8.475, "lowest empty": 0.586}, "ωB97M-V_dipole_D": 7.52, "ωB97M-V_SMD_solvation_energy_kJ_per_mol": -319.1, "B3LYP-D4_zero_point_energy_kJ_per_mol": 423.0, "symmetry_number": 0.5, "searched": {"relaxations by the learned potential": 176, "constitutions ranked by DFT": 27, "forms that DFT began to relax": 9}, "other_forms": [{"form": "[Fe(C₂H₇NO)(OH)(H₂O)₄]⁺", "spin": "quintet", "shape": "octahedral", "donors": {"amine N of C₂H₇NO": 1, "H₂O": 4, "OH": 1}, "the_ligands'_movable_protons_are_on": {"alcohol O": 1}, "free_energy_above_it_with_no_outer_waters_kJ_per_mol": {"ωB97M-V": 6.3, "PBE0-D3(BJ)": 7.4, "r²SCAN-D4": 1.3, "LC-ωPBE-D3(BJ)": 15.9}}, {"form": "[Fe(C₂H₇NO)(OH)(H₂O)₃]⁺", "spin": "quintet", "shape": "trigonal bipyramidal", "donors": {"amine N of C₂H₇NO": 1, "H₂O": 3, "OH": 1}, "the_ligands'_movable_protons_are_on": {"alcohol O": 1}, "free_energy_above_it_with_no_outer_waters_kJ_per_mol": {"ωB97M-V": 13.5, "PBE0-D3(BJ)": 10.7, "r²SCAN-D4": 8.6, "LC-ωPBE-D3(BJ)": 16.8}}], "B3LYP-D4_harmonic_wavenumbers_cm⁻¹": "48 66 73 103 118 130 138 142 153 201 207 231 263 296 304 339 351 365 412 492 501 515 528 586 603 873 893 998 1021 1069 1090 1178 1223 1286 1322 1390 1440 1455 1471 1574 1581 1583 3042 3059 3106 3120 3469 3540 3755 3757 3784 3816 3832 3833", "B3LYP-D4_atoms_Å": "Fe 0.000 0.000 0.000; N 0.477 2.083 -0.268; C -0.639 2.945 0.180; C -1.216 2.402 1.472; O -1.586 1.033 1.223; H 0.734 2.310 -1.232; H 1.313 2.275 0.294; H -1.412 2.933 -0.603; H -0.321 3.989 0.331; H -2.100 2.985 1.773; H -0.469 2.440 2.282; O 1.267 -0.570 -1.713; O -1.607 -0.631 -1.240; O 0.769 -1.177 1.291; H -1.845 0.598 2.050; H 1.225 -1.500 -1.988; H 2.213 -0.372 -1.626; H -1.478 -0.693 -2.200; H -2.477 -0.220 -1.110; H 0.384 -1.140 2.178", "forms_compared_with_outer_waters": {"about": "Each is from its own search, and as DFT left it. Their free energies are by ωB97M-V and the learned potential's vibrations, and are unsure by about 10 kJ/mol. ", "forms": [{"form": "[Fe(C₂H₇NO)(OH)(H₂O)₂]⁺", "spin": "quintet", "shape": "trigonal bipyramidal", "donors": {"amine N of C₂H₇NO": 1, "alcohol OH of C₂H₇NO": 1, "H₂O": 2, "OH": 1}, "the_ligands'_movable_protons_are_on": {"alcohol O, bound to the centre": 1}, "free_energy_kJ_per_mol": 0}, {"form": "[Fe(C₂H₇NO)(OH)(H₂O)₄]⁺", "spin": "quintet", "shape": "octahedral", "donors": {"amine N of C₂H₇NO": 1, "H₂O": 4, "OH": 1}, "the_ligands'_movable_protons_are_on": {"alcohol O": 1}, "free_energy_kJ_per_mol": 13}]}, "its_clusters_with_outer_waters": [{"hydrogen_bonds_given_to_the_outer_waters": 6, "hydrogen_bonds_taken_from_them": 5, "ωB97M-V_charge_on_them_e": 0.06, "B3LYP-D4_bonds_to_the_centre_Å": {"amine N of C₂H₇NO": [2.136], "alcohol OH of C₂H₇NO": [2.269], "OH": [1.968], "H₂O": [2.094, 2.181]}, "ωB97M-V_chemical_potential_less_that_with_no_outer_waters_kJ_per_mol": -21.1}], "the_first_cluster's_B3LYP-D4_atoms_Å": "Fe 0.000 0.000 0.000; N 0.624 2.042 0.001; C -0.418 2.933 0.554; C -1.047 2.276 1.768; O -1.528 0.989 1.355; H 0.903 2.359 -0.930; H 1.468 2.105 0.591; H -1.186 3.090 -0.218; H -0.010 3.917 0.836; H -1.879 2.889 2.149; H -0.303 2.150 2.573; O 1.470 -0.463 -1.544; O -1.574 -0.438 -1.311; O 0.575 -1.443 1.208; H -1.907 0.488 2.133; H 1.315 -1.329 -1.998; H 2.387 -0.483 -1.162; H -1.406 -0.533 -2.291; H -2.400 0.095 -1.175; H 0.955 -2.170 0.691; O -0.937 -0.774 -3.889; H -0.330 -0.003 -3.958; H -0.340 -1.529 -3.686; O -4.971 -1.417 0.298; H -4.182 -1.995 0.170; H -5.192 -1.501 1.238; O -0.714 -4.439 -1.364; H -1.416 -3.904 -0.917; H -0.203 -4.834 -0.641; O -2.560 -0.394 3.372; H -3.525 -0.430 3.285; H -2.236 -1.290 3.095; O -2.582 -2.788 -0.167; H -2.222 -2.796 0.753; H -2.195 -1.980 -0.577; O 3.891 -0.471 -0.341; H 4.365 0.364 -0.472; H 3.624 -0.470 0.611; O 2.825 -0.477 2.194; H 1.944 -0.878 1.916; H 3.153 -1.005 2.937; O -3.694 0.955 -0.405; H -4.222 0.177 -0.106; H -3.040 1.099 0.314; O -1.457 -2.620 2.338; H -1.173 -3.393 2.848; H -0.618 -2.190 1.966; O 2.818 2.263 2.053; H 3.702 2.521 1.754; H 2.867 1.285 2.171; O 0.762 -2.729 -2.862; H 0.254 -3.383 -2.311; H 1.400 -3.246 -3.375; O 0.951 1.293 -3.610; H 0.525 2.088 -3.255; H 1.216 0.770 -2.817"}], "run_times": ["a search by a learned potential (OrbMol-v2, with a cheap continuum), with single points by B3LYP-D4 in C-PCM water in PySCF, 2 runs (3 to 30 atoms): 18 to 573 s each on 8 vCPUs (AMD EPYC).", "relaxation of the likeliest forms by B3LYP-D4 in C-PCM water, in PySCF, 3 runs (26 to 27 atoms): 903 to 1,863 s each on 16 vCPUs (AMD EPYC).", "a search by a learned potential (OrbMol-v2, with a cheap continuum), with single points and forces by B3LYP-D4 in C-PCM water in PySCF, 3 runs (26 to 30 atoms): 1,041 to 1,406 s each on 8 vCPUs (AMD EPYC).", "relaxation of the likeliest forms by B3LYP-D4 in C-PCM water, in PySCF (3 atoms): 17 s on 4 vCPUs (AMD EPYC).", "vibrations by B3LYP-D4 in C-PCM water, in PySCF (3 atoms): 5 s on 4 vCPUs (AMD EPYC).", "def2-TZVPD single points in PySCF, in four functionals in SMD water, and in ωB97M-V also in C-PCM and a vacuum, 10 runs (3 to 27 atoms): 11 to 1,180 s each on 4 vCPUs (AMD EPYC, Intel Xeon).", "vibrations by B3LYP-D4 in C-PCM water, in PySCF, 6 runs (20 to 27 atoms): 400 to 1,289 s each on 16 vCPUs (AMD EPYC, Intel Xeon).", "a search of outer waters by a learned potential (OrbMol-v2, with a cheap continuum), 4 runs (56 to 63 atoms): 694 to 1,722 s each on 32 vCPUs (AMD EPYC, Intel Xeon).", "relaxation with outer waters by B3LYP-D4 in C-PCM water, in PySCF, 3 runs (60 to 63 atoms): 1,433 to 2,171 s each on 32 vCPUs (AMD EPYC).", "def2-TZVPD single points in PySCF, in three functionals in SMD water, 3 runs (60 to 63 atoms): 958 to 1,276 s each on 32 vCPUs (AMD EPYC).", "vibrations with outer waters by B3LYP-D4 in C-PCM water, in PySCF, 7 runs (56 to 60 atoms): 1,728 to 2,317 s each on 32 vCPUs (AMD EPYC, Intel Xeon).", "relaxation with outer waters by B3LYP-D4 in C-PCM water, in PySCF (56 atoms): 1,395 s on 16 vCPUs (AMD EPYC).", "def2-TZVPD single points in PySCF, in three functionals in SMD water (56 atoms): 1,445 s on 16 vCPUs (AMD EPYC)."]}